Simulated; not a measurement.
{"formula": "SrZn2Al5", "space_group": "Immm", "property": "electric field gradients and quadrupole couplings", "method": {"name": "r²SCAN", "program": "dft", "known_error": "In our tests on 74 crystals, 83 quadrupole couplings of various elements lay typically 10% from the measured ones, and within 25% four times in five, though small ones can be far off."}, "notes": ["The gradients are for atoms at rest. Vzz is the tensor's principal value of largest size. A coupling is the size of eQVzz/h, for the isotope's tabulated quadrupole moment Q (Stone, IAEA, INDC(NDS)-0833, 2021). A site's number counts its element's sites in the structure's order."], "caution": "Some of these results are doubtful; see the notes after them.", "structure": {"cell": {"a": 4.171, "b": 7.317, "c": 10.003}, "sites": [["Sr", "2a", 0, 0, 0], ["Zn", "4j", 0.5, 0, 0.247], ["Al", "2d", 0.5, 0, 0.5], ["Al", "8l", 0, 0.1833, 0.3578]], "relaxed_in": "r²SCAN", "starting_structure": "a calculated one from the Alexandria database"}, "values": {"sites": {"Sr": {"Vzz_1e21_V_per_m2": 1.48, "asymmetry": 1.0, "isotope": "87Sr", "quadrupole_coupling_size_MHz": 10.9, "highest_NQR_line_MHz": 1.66}, "Zn": {"Vzz_1e21_V_per_m2": 1.33, "asymmetry": 0.63, "isotope": "67Zn", "quadrupole_coupling_size_MHz": 3.93, "highest_NQR_line_MHz": 1.11}, "Al1": {"Vzz_1e21_V_per_m2": 1.26, "asymmetry": 0.46, "Vzz_axis": "along a", "isotope": "27Al", "quadrupole_coupling_size_MHz": 4.45, "highest_NQR_line_MHz": 1.29}, "Al2": {"Vzz_1e21_V_per_m2": -1.64, "asymmetry": 0.23, "Vzz_axis": "along b (towards a neighbouring Al)", "isotope": "27Al", "quadrupole_coupling_size_MHz": 5.8, "highest_NQR_line_MHz": 1.72}}}, "ground_state": {"method": "r²SCAN", "program": "dft", "energy_above_hull_meV_per_atom": 41, "magnetic_order": "none"}, "notes_on_the_results": {"notes": ["By Löwdin's projections, Al1's p orbital along the axis of Vzz holds 0.66 electrons, and the two across it 0.85 each on average; Al2's p orbital along the axis of Vzz holds 0.89 electrons, and the two across it 0.76 each on average. These counts move charge from anions to cations, so they compare only between sites with like neighbours, and to about 0.03 electron. In our tests an imbalance of under 0.2 electron followed the gradient poorly.", "At Sr and Zn, a coarser mesh of k-points may change the gradient by up to a quarter, or by 0.04 × 10²¹ V/m² where it is small.", "Where the asymmetry is near 1, Vzz's sign and axis say little."]}, "run_times": {"this_property": ["r²SCAN single point with electric field gradients, 2 runs (8 atoms): 7 s (1,215 k-points) and 10 s (2,560 k-points) on 16 vCPUs (AMD EPYC).", "r²SCAN single point (8 atoms, 576 k-points): 15 s on 4 vCPUs (AMD EPYC).", "Together these used 5.5 vCPU-minutes."]}}